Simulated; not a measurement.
{"formula": "Zr4Ru3Rh", "space_group": "Pmmm", "property": "electric field gradients and quadrupole couplings", "method": {"name": "r²SCAN", "program": "dft", "known_error": "In our tests on 74 crystals, 83 quadrupole couplings of various elements lay typically 10% from the measured ones, and within 25% four times in five, though small ones can be far off."}, "notes": ["The gradients are for atoms at rest. Vzz is the tensor's principal value of largest size. A coupling is the size of eQVzz/h, for the isotope's tabulated quadrupole moment Q (Stone, IAEA, INDC(NDS)-0833, 2021). A site's number counts its element's sites in the structure's order."], "caution": "Some of these results are doubtful; see the notes after them.", "values": {"sites": {"Zr1": {"Vzz_1e21_V_per_m2": 0.38, "asymmetry": 0.11, "isotope": "91Zr", "quadrupole_coupling_size_MHz": 1.64, "highest_NQR_line_MHz": 0.49}, "Zr2": {"Vzz_1e21_V_per_m2": 1.98, "asymmetry": 0.03, "isotope": "91Zr", "quadrupole_coupling_size_MHz": 8.41, "highest_NQR_line_MHz": 2.52}, "Zr3": {"Vzz_1e21_V_per_m2": 0.9, "asymmetry": 0.52, "isotope": "91Zr", "quadrupole_coupling_size_MHz": 3.82, "highest_NQR_line_MHz": 1.09}, "Ru1": {"Vzz_1e21_V_per_m2": 1.0, "asymmetry": 0.73, "Vzz_axis": "along a", "isotope": "101Ru", "quadrupole_coupling_size_MHz": 11.2, "highest_NQR_line_MHz": 3.09}, "Ru2": {"Vzz_1e21_V_per_m2": -0.82, "asymmetry": 0.18, "Vzz_axis": "along a", "isotope": "101Ru", "quadrupole_coupling_size_MHz": 9.09, "highest_NQR_line_MHz": 2.71}, "Rh": {"Vzz_1e21_V_per_m2": 1.68, "asymmetry": 0.44}}}, "structure": {"cell": {"a": 3.277, "b": 4.609, "c": 9.214}, "sites": [["Zr", "1a", 0, 0, 0], ["Zr", "1c", 0, 0, 0.5], ["Zr", "2r", 0, 0.5, 0.2474], ["Ru", "1f", 0.5, 0.5, 0], ["Ru", "2s", 0.5, 0, 0.2511], ["Rh", "1h", 0.5, 0.5, 0.5]], "relaxed_in": "r²SCAN", "starting_structure": "a calculated one from the Alexandria database"}, "ground_state": {"method": "r²SCAN", "program": "dft", "energy_above_hull_meV_per_atom": 25, "magnetic_order": "none"}, "notes_on_the_results": {"notes": ["At Ru1, a coarser mesh of k-points changes the gradient by 6%.", "At Ru2, a coarser mesh of k-points changes the gradient by 6%.", "By Löwdin's projections, Ru1's d orbitals hold 7.44 electrons, and dxy + dx²−y² − (dxz + dyz)/2 − dz² is +0.03, with z along the axis of Vzz; Ru2's d orbitals hold 7.44 electrons, and dxy + dx²−y² − (dxz + dyz)/2 − dz² is +0.01, with z along the axis of Vzz. These counts move charge from anions to cations, so they compare only between sites with like neighbours, and to about 0.03 electron. A positive imbalance makes Vzz more positive, but uneven p orbitals, which aren't counted, often outweigh it.", "At Zr1, Zr2, Zr3 and Rh, a coarser mesh of k-points may change the gradient by up to a quarter, or by 0.04 × 10²¹ V/m² where it is small."]}, "run_times": {"this_property": ["r²SCAN single point with electric field gradients, 2 runs (8 atoms): 12 s (1,300 k-points) and 22 s (2,808 k-points) on 16 vCPUs (AMD EPYC).", "r²SCAN single point (8 atoms, 616 k-points): 29 s on 4 vCPUs (AMD EPYC).", "Together these used 11 vCPU-minutes."]}}